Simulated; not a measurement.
{"formula": "C24H20N2O6", "space_group": "P-1", "property": "orbital make-up of the electronic states", "method": {"name": "r²SCAN+rVV10, with Löwdin's projections of the states", "program": "our DFT code", "known_error": "In our tests on 61 crystals, our DFT code and VASP agreed within 0.05 eV on a centre and 1 point on a share nine times in ten, but another choice of orbitals often changes a share by 10 to 60% of itself, and typically moves a centre by 0.1 eV, or by 0.3 for an early metal's d and 0.7 for a metal's p."}, "notes": ["Our DFT code projects the states on free atoms' orbitals, made orthogonal by Löwdin's method, and our own script averages over energy, so counts and shares are approximate.", "A shell's centre is the mean energy of the middle 80% of its filled states, over all its element's atoms, and its marks are the means around their 10% and 90% points. Its count includes its share of the bonds, so a formally empty shell has one too.", "Energies are from the valence-band top, and states are counted down to −12 eV. A shell may have gaps between its marks, so its centre is a mean and needn't be a level. Weight in a distant band can pull a mark far out, and the centre too.", "The shares of the highest filled and the lowest empty state are means over any states that are degenerate with them. Those within 0.3 eV can differ, since a flatter band nearby can outweigh that state.", "The rest of the states lies in shells that aren't named, such as most elements' outer s, or in no orbital, as between the atoms.", "The remaining notes are on the crystal's structure and ground state.", "In a crystal of molecules, the gap in r²SCAN+rVV10 was typically 35 to 45% narrower than by G₀W₀ in our tests."], "caution": "Some of these results are doubtful; see the notes after them.", "structure": {"cell": {"a": 7.795, "b": 8.132, "c": 8.283, "alpha": 86.31, "beta": 82.23, "gamma": 65.75}, "sites": [["C", "2i", 0.0122, 0.3046, 0.1116], ["C", "2i", 0.0348, 0.5748, 0.7581], ["C", "2i", 0.0904, 0.9878, 0.4505], ["C", "2i", 0.1181, 0.7633, 0.9197], ["C", "2i", 0.174, 0.8546, 0.3314], ["C", "2i", 0.1849, 0.0973, 0.4709], ["C", "2i", 0.2093, 0.5269, 0.6618], ["C", "2i", 0.1983, 0.2507, 0.0143], ["C", "2i", 0.2918, 0.714, 0.8255], ["C", "2i", 0.3359, 0.5957, 0.6965], ["C", "2i", 0.344, 0.8354, 0.2414], ["C", "2i", 0.3535, 0.0696, 0.3745], ["H", "2i", 0.08, 0.8558, 0.0196], ["H", "2i", 0.1098, 0.7647, 0.3077], ["H", "2i", 0.129, 0.2042, 0.5597], ["H", "2i", 0.1986, 0.4415, 0.1913], ["H", "2i", 0.2408, 0.4378, 0.5599], ["H", "2i", 0.3716, 0.1037, 0.8365], ["H", "2i", 0.3923, 0.7655, 0.8529], ["H", "2i", 0.4139, 0.7331, 0.1486], ["H", "2i", 0.4289, 0.1537, 0.3869], ["H", "2i", 0.4721, 0.5562, 0.6222], ["O", "2i", 0.0858, 0.4941, 0.2761], ["O", "2i", 0.2345, 0.1354, 0.8982], ["O", "2i", 0.3141, 0.3111, 0.0429], ["N", "2i", 0.4335, 0.9404, 0.2625]], "relaxed_in": "r²SCAN+rVV10", "starting_structure": "a measured one from the Crystallography Open Database"}, "values": {"filled_shells": {"C 2p": {"electrons_per_atom": 2.7, "centre_eV": -5.0, "lower_mark_eV": -9.8, "upper_mark_eV": -1.1}, "H 1s": {"electrons_per_atom": 0.6, "centre_eV": -6.18, "lower_mark_eV": -10.4, "upper_mark_eV": -3.2}, "O 2p": {"electrons_per_atom": 4.7, "centre_eV": -4.21, "lower_mark_eV": -8.6, "upper_mark_eV": -1.1}, "N 2p": {"electrons_per_atom": 3.6, "centre_eV": -4.49, "lower_mark_eV": -10.2, "upper_mark_eV": -1.5}}, "shares_within_0.3_eV_of_the_valence_band_top_percent": {"C 2p": 74, "O 2p": 24, "the rest": 1}, "shares_within_0.3_eV_of_the_conduction_band_bottom_percent": {"C 2p": 70, "N 2p": 26, "the rest": 3}, "shares_of_the_highest_filled_state_percent": {"C 2p": 77, "O 2p": 22, "the rest": 1}, "shares_of_the_lowest_empty_state_percent": {"C 2p": 71, "N 2p": 24, "the rest": 4}}, "ground_state": {"method": "r²SCAN+rVV10", "program": "our DFT code", "energy_above_hull_meV_per_atom": 188, "magnetic_order": "none"}, "notes_on_the_results": {"notes": ["What a shell has below the lowest energy that is counted, as in the 2s bands of N, O and F, is left out, so its count can be short. That limit may run through a band here, so the marks and centres of H 1s and N 2p may depend on it.", "The remaining notes are on the crystal's structure and ground state.", "Its volume ends 6% smaller than in the measured structure from which it began. The calculation leaves out thermal and zero-point expansion."]}, "run_times": {"this_property": ["Our DFT code, r²SCAN+rVV10 single point with density of states (52 atoms, 48 k-points, 448-point k-mesh for the density of states): 66 s on 16 vCPUs (AMD EPYC)."]}}